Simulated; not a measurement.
{"formula": "Ag2MgSnTe4", "space_group": "I-42m", "property": "Pockels effect", "method": {"name": "r²SCAN perturbation theory for χ⁽²⁾, the Raman tensors and the Born charges, and r²SCAN+rVV10 finite displacements for the vibrations at Γ, in a clamped cell at 0 K and at low optical frequency", "program": "The DFT code, with our own scripts for combining those by Veithen, Gonze and Ghosez's formula", "known_error": "The error of these figures isn't known, since our tests against measurement counted no such run."}, "notes": ["If spin–orbit coupling, which this response leaves out, makes the real gap narrower than r²SCAN's is without it, the electrons' response is probably larger, and if it closes or inverts the gap these values don't hold.", "The remaining notes are on the crystal's structure and ground state.", "The ground state's two gaps alone don't show whether spin–orbit coupling has inverted the bands.", "r²SCAN+rVV10 puts Cu's and Ag's filled d levels too high, so such a compound's gap is typically 0.6 to 1.1 eV too narrow, and can close.", "With spin–orbit coupling a gap in r²SCAN+rVV10 is usually too narrow, unless the bands are inverted, so it needn't be nearer the real one than the gap without."], "caution": "Some of these results are doubtful; see the notes after them.", "values": {"largest_r_pm_per_V": null, "largest_n3r_pm_per_V": null, "largest_n3r_over_the_permittivity_along_the_field_pm_per_V": null}, "structure": {"cell": {"a": 6.396, "c": 12.93}, "sites": [["Ag", "4d", 0, 0.5, 0.25], ["Mg", "2a", 0, 0, 0], ["Sn", "2b", 0, 0, 0.5], ["Te", "8i", 0.2478, 0.2478, 0.3726]], "relaxed_in": "r²SCAN+rVV10", "starting_structure": "a calculated one, made by putting other elements into a structure from the Materials Project or the Crystallography Open Database and relaxing it with the learned potential PET-OMat"}, "ground_state": {"method": "r²SCAN+rVV10", "program": "dft", "energy_above_hull_meV_per_atom": 42, "magnetic_order": "none"}, "notes_on_the_results": {"notes": ["This run failed a check, so its figures are only in these notes, as calculated, and aren't given as values. In r²SCAN+rVV10 the least direct gap is only 0.40 eV, under our limit of 0.7 eV, below which a response of third order depends strongly on the gap, and may not be converged.", "The electrons' response keeps r²SCAN's own gap, which is about 0.4 eV on its k-mesh, though a mesh can miss the band edges. The cell is clamped, as above its acoustic resonances, so the part that a piezoelectric strain adds is left out.", "r in pm/V, with its electrons' and its ions' parts in brackets, and x, y and z along a, b and c: r₆₃ = +14.7 (+14.7, +0.02), r₄₁ = +13.4 (+13.2, +0.22), and symmetry gives the rest.", "The largest coefficient for any polarisation of the light and direction of the field is 16.0 pm/V, for light polarised at θ = 58° from z and φ = 45° from x, and a field at θ = 49° from z and φ = 45° from x. The clamped permittivity along that field is 11.5.", "Of that coefficient, taken as positive, the electrons give +15.8 pm/V and the ions +0.16. The ions' largest parts come from the vibrations at 134 cm⁻¹ (+0.80 pm/V, with its kinetic energy 55% on Te and 44% on Ag), 176 cm⁻¹ (−0.53 pm/V, with 55% on Sn and 45% on Te) and 229 cm⁻¹ (−0.52 pm/V, with 88% on Mg and 11% on Te).", "The electrons' refractive index n at low frequency is 3.032 for light polarised across c and 3.201 along it. A field E changes the refractive index n by −n³rE/2.", "The product n³r reaches 469 pm/V, for about the same light and field as r.", "The ratio of n³r to the clamped permittivity along the field reaches 40.9 pm/V, for about the same light and field as r.", "The remaining notes are on the crystal's structure and ground state.", "Another structure of this formula, one from Alexandria in space group I-4, lies 8 meV per atom below the crystal."]}, "run_times": {"this_property": ["r²SCAN DFPT Raman tensors and χ⁽²⁾ with their ground state (8 atoms, 4×4×4 k-mesh, 7×7×7 k-mesh for the density and further k-points of its own for the field's response): 16 min on 16 vCPUs (AMD EPYC).", "r²SCAN+rVV10 finite-difference Γ-point phonons with their ground state (8 atoms, 147 k-points): 3.6 min on 16 vCPUs (Intel Xeon).", "r²SCAN DFPT permittivity and Born charges with their ground state (8 atoms, 147 k-points, further k-points of its own for the field's response): 4.0 min on 4 vCPUs (Intel Xeon Platinum 8375C).", "Together these used 5.5 vCPU-hours."]}}